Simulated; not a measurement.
{"formula": "BaSi7N10", "space_group": "Pc", "property": "point defect", "of": {"defect": "C on N's site", "site": ["N", "2a", 0.4616, 0.4629, 0.1487]}, "method": {"name": "HSE06 supercell at one k-point, with the atoms held where r²SCAN left them after a search in PBEsol, and corrected for its size", "program": "VASP 6.6.1, with our DFT code for the band gap and the permittivities, and pydefect 0.10.1 for the correction", "known_error": "Only two deep acceptors' levels were checked, which were 0.06 and 0.13 eV deeper than measured."}, "notes": ["Only the nearest neighbours are listed, so longer bonds may be left out.", "The remaining notes are on the crystal's structure and ground state.", "The gap in r²SCAN is typically 20 to 30% too narrow, by our tests."], "caution": "Some of these results are doubtful; see the notes after them.", "structure": {"cell": {"a": 6.873, "b": 6.718, "c": 9.626, "beta": 106.22}, "sites": [["Ba", "2a", 0.0003, 0.0947, 0.0009], ["Si", "2a", 0.1103, 0.3759, 0.3648], ["Si", "2a", 0.2932, 0.3655, 0.6798], ["Si", "2a", 0.4202, 0.0269, 0.3442], ["Si", "2a", 0.476, 0.3713, 0.9851], ["Si", "2a", 0.603, 0.0276, 0.6563], ["Si", "2a", 0.6635, 0.3814, 0.2888], ["Si", "2a", 0.8508, 0.3939, 0.5996], ["N", "2a", 0.0718, 0.3885, 0.5407], ["N", "2a", 0.2154, 0.159, 0.3417], ["N", "2a", 0.2559, 0.4156, 0.8487], ["N", "2a", 0.3913, 0.1324, 0.6963], ["N", "2a", 0.4616, 0.4629, 0.1487], ["N", "2a", 0.5137, 0.1171, 0.0003], ["N", "2a", 0.6379, 0.1307, 0.307], ["N", "2a", 0.6744, 0.4996, 0.9486], ["N", "2a", 0.8009, 0.1678, 0.6546], ["N", "2a", 0.881, 0.4223, 0.2352]], "relaxed_in": "r²SCAN", "starting_structure": "a calculated one from the Materials Project"}, "values": {"host_band_gap_eV": 5.27, "stable_charges": null, "transition_levels": [{"charges": "+1/0", "above_valence_band_eV": null, "below_conduction_band_eV": null}, {"charges": "0/-1", "above_valence_band_eV": 1.94, "below_conduction_band_eV": 3.34}]}, "ground_state": {"method": "r²SCAN", "program": "our DFT code", "energy_above_hull_meV_per_atom": 0, "magnetic_order": "none"}, "notes_on_the_results": {"notes": ["Charges from +1 to −1 were calculated, in a supercell of 72 atoms whose images lie 9.6 Å apart. There, at one mean-value k-point, away from Γ, VASP relaxed ten defect structures with PBEsol, and then, with r²SCAN, the best at each charge that the defect held. A relaxation stops, often at its first step in the second functional, once it is predicted to gain under 4 meV more in the first or 8 meV in the second, and that gain is counted. One that runs out of steps may have up to 50 meV left. The size correction (after Kumagai and Oba) uses a static permittivity of 10.6 to 13.8 by axis. Of three sites it is on the one that is lowest at a charge of −1, by 0.08 and 0.46 eV in PBEsol. Its other charges were started only there, and on another site its levels may differ. Of the ten sites that N has, only three were calculated.", "VASP then ran HSE06 on three of the defect's structures and on the perfect cell, with the atoms held. Those are the states that were stable in r²SCAN or might become so, and the hybrid hasn't tested any other charge. The valence-band top is the perfect cell's highest level, moved by r²SCAN's step from its k-point to the true top, and the gap of 5.3 eV is HSE06's by our DFT code.", "The study in r²SCAN has these doubts. At a charge of +1, but for the move of the valence-band top to HSE06's, holes are bound hardly more deeply than in the perfect crystal, if at all, and may lie on the host. So that charge isn't counted. Whether a charge more positive than 0 is stable isn't known, since that turns on an energy that this method can't give. The hybrid ran only on its structures, so a level beside a charge of +1 isn't settled here either.", "As the Fermi level rises through the gap, the defect's charge seems to go from +1 to 0, then −1. (+1/0) isn't settled, and came out 0.02 eV above the valence-band top and 5.25 eV below the conduction-band bottom. (0/−1) lies 1.94 eV above the valence-band top and 3.34 eV below the conduction-band bottom.", "Counting from the valence-band top, the study from r²SCAN's energies, in the same gap, has (+1/0) at 0.32 eV; (0/−1) at 2.07 eV. Not all of that study's levels are settled.", "At a charge of −1, it has 3 Si at 1.74 Å, where N had 3 Si at 1.72 Å. At a charge of 0, with one unpaired electron and 67% of the atoms' spin on one C, it has 3 Si at 1.79 Å, where N had 3 Si at 1.72 Å. At a charge of +1, it has 3 Si at 1.81 Å, where N had 3 Si at 1.72 Å.", "At a charge of +1, HSE06 leaves a force of 0.7 eV/Å, net of any in the perfect cell, on an atom, so that state might gain up to some tenths of an eV by relaxing.", "HSE06 often makes so wide a gap too narrow, by a few tenths of an eV or, in the widest, by over 2 eV, so levels may lie further from one edge or both than is given, and one just inside the true gap may be missed."]}, "run_times": {"this_property": ["Our DFT code, r²SCAN single point (36 atoms, 24 k-points): 26 s on 4 vCPUs (AMD EPYC).", "Our DFT code, HSE06 single point with band energies (36 atoms, 12 k-points, bands at 1 k-point): 98 s on 16 vCPUs (AMD EPYC).", "Our DFT code, r²SCAN single point with band energies (36 atoms, 48 k-points, bands at 4 k-points): 15 s on 16 vCPUs (AMD EPYC).", "Our DFT code, r²SCAN DFPT Γ-point phonons, permittivity and Born charges with their ground state (36 atoms, 24 k-points, further k-points of its own for the field's response): 1.8 min on 16 vCPUs (AMD EPYC).", "pydefect, finite-size charge corrections, 12 runs: 2 to 3 s each on 4 vCPUs, summing to 33 s.", "Its runs, timed or not, include those on the perfect crystal, and the semilocal search for the defect's structures."]}}